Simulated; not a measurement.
{"formula": "Ba5Bi2O2", "space_group": "P4/mmm", "property": "refractive index and optical absorption", "method": {"name": "r²SCAN+rVV10 by independent particles, moved to HSE06's gap, without excitons, local fields, phonons or spin–orbit coupling", "program": "dft", "known_error": "In our test on PbTe, whose gap spin–orbit coupling nearly closes, this method falsely made it a solar cell of 28% efficiency."}, "notes": ["If p, d or f levels of Bi form a band edge, spin–orbit coupling mixes them, which can brighten a weak or forbidden transition, though not one that parity forbids, and can shrink the spread between polarisations.", "The onsets share the error of HSE06's gap. In our tests on 56 compounds of Tl, Pb or Bi, HSE06 without spin–orbit coupling missed the measured gap by 0.5 eV on average, and was usually too wide.", "The remaining notes are on the crystal's structure and ground state.", "Without spin–orbit coupling, the gap in r²SCAN+rVV10 of a compound of Pb, Bi or Po can be far wider than the real one, as it is in PbTe and Bi₂Te₃.", "With spin–orbit coupling a gap in r²SCAN+rVV10 is usually too narrow, so it needn't be nearer the real one than the gap without."], "caution": "Some of these results are doubtful; see the notes after them.", "values": {"refractive_index_at_long_wavelengths": 2.88, "electronic_permittivity": 8.29, "refractive_index_at_589_nm": 3.13, "refractive_index_at_589_nm_by_polarisation": {"across c": 3.11, "along c": 3.16}, "birefringence_at_long_wavelengths": 0.208, "birefringence_at_589_nm": 0.044, "abbe_number": null, "onset_of_direct_absorption_at_1_per_μm_eV": 0.98, "onset_above_band_gap_eV": 0.27, "onset_of_direct_absorption_at_10_per_μm_eV": 1.83, "direct_absorption_at_589_nm_per_μm": 13, "efficiency_of_an_ideal_solar_cell_0.5_μm_thick_by_direct_absorption_percent": 20.0}, "structure": {"cell": {"a": 5.362, "c": 10.604}, "sites": [["Ba", "1a", 0, 0, 0], ["Ba", "4i", 0, 0.5, 0.2801], ["Bi", "1c", 0.5, 0.5, 0], ["Bi", "1d", 0.5, 0.5, 0.5], ["O", "2g", 0, 0, 0.2409]], "relaxed_in": "r²SCAN+rVV10", "starting_structure": "a calculated one from the Alexandria database"}, "ground_state": {"method": "r²SCAN+rVV10", "program": "dft", "energy_above_hull_meV_per_atom": 42, "magnetic_order": "none"}, "notes_on_the_results": {"notes": ["Spin–orbit coupling takes much of HSE06's gap, so this spectrum, which lacks it, may be far from the real one.", "Every transition is moved up by 0.23 eV, which makes the least direct gap 0.71 eV, as in HSE06. That is also its band gap.", "The transition across r²SCAN+rVV10's least direct gap, at Γ, is weak: its Kane energy 2|p|²/m is 0.42 eV, as a mean over polarisations (0.62 across c and 0.00 along c). That is summed over the 2 transitions within about 0.03 eV of the lowest. The first transition at that point whose mean Kane energy is 1 eV or more lies 0.26 eV higher.", "Some polarisation reaches 1 per μm at 0.97 eV, and at 1.07 eV all of them do, a spread of 0.10 eV. By axis, it is first reached at 1.07 eV across c and 0.97 eV along c.", "Up to 8 eV, the mean ε₂, smoothed, has peaks of 11 at 3.3 eV and 5.2 at 5.8 eV.", "Light of 589 nm lies above the direct gap, so the index there is the real part of a complex one, which we haven't tested and which can change fast with the wavelength. The mean index rises by 0.1718 from 656 to 486 nm, for an Abbe number of 12.4, which doesn't count, since the crystal absorbs at or near those wavelengths.", "Sunlight (AM1.5G) offers 60.3 mA/cm² above the band gap of 0.71 eV, of which a film 500 nm thick on a mirror, with no reflection at its front, absorbs 51.0. With only the radiative loss of a perfect absorber with that gap, a film's efficiency would be 20.0%.", "Spin–orbit coupling, which is left out, narrows the least direct gap by 0.56 eV, and may move the onsets by as much. A solar cell's efficiency could be far from this one.", "Spin–orbit coupling may invert these bands, which would make this spectrum's edge false."]}, "run_times": {"this_property": ["HSE06 single point with band energies (9 atoms, 75 k-points, bands at 2 k-points): 73 s on 16 vCPUs (AMD EPYC).", "r²SCAN+rVV10 single point with independent-particle optics, 2 runs (9 atoms, 100 k-points): 19 s (1 k-point for the optics, 38 empty bands) and 4.0 min (78 empty bands) on 4 vCPUs (AMD EPYC).", "Together these used 37 vCPU-minutes."]}}